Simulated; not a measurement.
{"formula": "Na2CaOsO6", "space_group": "P2_1/c", "property": "effective masses", "method": {"name": "r²SCAN without spin–orbit coupling or phonons, as the bare bands' conductivity masses, averaged over each edge's carriers at 300 K", "program": "The DFT code and BoltzTraP2 26.3.1"}, "notes": ["A carrier's mass is the harmonic mean over directions.", "The distance to the next band is the least at one k-point, among the states within 0.1 eV of the edge.", "Spin–orbit coupling on its heavy atoms can change the masses markedly.", "Coordinates of k are in the reciprocal axes of the conventional cell.", "The remaining notes are on the crystal's structure and ground state.", "The gap in r²SCAN is typically 20 to 30% too narrow, by our tests."], "caution": "Some of these results are doubtful; see the notes after them.", "structure": {"cell": {"a": 5.529, "b": 5.732, "c": 9.661, "beta": 124.62}, "sites": [["Na", "4e", 0.2608, 0.0509, 0.7473], ["Ca", "2a", 0, 0, 0], ["Os", "2d", 0.5, 0, 0.5], ["O", "4e", 0.1801, 0.0388, 0.2804], ["O", "4e", 0.2744, 0.6746, 0.0463], ["O", "4e", 0.3945, 0.2322, 0.0603]], "relaxed_in": "r²SCAN", "starting_structure": "a calculated one from the Alexandria database"}, "values": {"electron_mass_mₑ": 0.91, "electron_masses_by_direction_mₑ": {"at 6° from a": 0.73, "along b": 0.76, "at 6° from the normal to the ab plane": 1.7}, "electron_density_of_states_mass_mₑ": 1.0, "effective_density_of_conduction_states_at_300_K_per_cm3": 2.6e+19, "conduction_bottom_at": "Γ", "distance_to_the_next_conduction_band_eV": 0.0, "hole_mass_mₑ": 12, "hole_masses_by_direction_mₑ": {"at 4° from the normal to the ab plane": 5.7, "along b": 23, "at 4° from a": 33}, "hole_density_of_states_mass_mₑ": 19, "effective_density_of_valence_states_at_300_K_per_cm3": 2.1e+21, "valence_top_at": "zone-boundary point k = (0.5, 0, 0)", "distance_to_the_next_valence_band_eV": 0.0}, "ground_state": {"method": "r²SCAN", "program": "dft", "energy_above_hull_meV_per_atom": 0, "magnetic_order": "none"}, "notes_on_the_results": {"notes": ["HSE06 puts the valence top near k = (0.2, 0.2, −0.67), so the holes' masses may differ from these."], "on_the_method": {"known_error": "We have no test on bands as narrow as its holes', whose masses depend strongly on the functional, and whose real carriers often hop as small polarons."}}, "run_times": {"this_property": ["r²SCAN single point with band energies, 6 runs (20 atoms, 36 k-points): from 10 s (bands at 67 k-points) to 26 s (bands at 320 k-points) on 16 vCPUs (Intel Xeon), summing to 1.9 min.", "BoltzTraP2, band interpolation and Boltzmann transport (20 atoms, 11 bands, 638 irreducible k-points): 27 s on 4 vCPUs (Intel Xeon).", "Together these used 32 vCPU-minutes."]}}